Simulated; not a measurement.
{"formula": "Cs3HSe2O8", "space_group": "C2/m", "property": "Bader charges", "method": {"name": "r²SCAN, with Bader's analysis of the density", "program": "our DFT code", "known_error": "In our tests on over 100 crystals, our DFT code's and VASP's mean charges of an element differed by 0.01 e in the median, and by about 0.3 e at most, in perchlorates, where our DFT code's match a calculation with all the electrons."}, "notes": ["A Bader charge is not an oxidation state: in a salt it's usually smaller, and in an alloy it also counts how the atoms share the space.", "Our own script averages the atoms' charges, and gives any maximum of the density on a bond between two like atoms of a non-metal or metalloid to those atoms.", "The remaining notes are on the crystal's structure and ground state.", "The gap in r²SCAN is typically 20 to 30% too narrow, by our tests."], "structure": {"cell": {"a": 10.932, "b": 6.382, "c": 8.458, "beta": 112.09}, "sites": [["Cs", "2a", 0, 0, 0], ["Cs", "4i", 0.1973, 0, 0.609], ["H", "2b", 0, 0.5, 0], ["Se", "4i", 0.4301, 0, 0.2358], ["O", "4i", 0.2893, 0, 0.2608], ["O", "4i", 0.3961, 0, 0.0214], ["O", "8j", 0.0165, 0.2875, 0.3112]], "relaxed_in": "r²SCAN", "starting_structure": "a calculated one from the Materials Project"}, "values": {"mean_charges_e": {"Cs": 0.91, "H": 0.64, "Se": 2.92, "O": -1.15}, "mean_basin_volumes_Å3": {"Cs": 35.4, "H": 1.2, "Se": 8.6, "O": 18.2}}, "ground_state": {"method": "r²SCAN", "program": "our DFT code", "energy_above_hull_meV_per_atom": 0, "magnetic_order": "none"}, "run_times": {"this_property": ["Our DFT code, r²SCAN single point with Bader charges (14 atoms, 144 k-points): 19 s on 4 vCPUs (AMD EPYC)."]}}